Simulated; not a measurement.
{"formula": "C6H10N3O6PZn", "space_group": "P-1", "property": "electric field gradients and quadrupole couplings", "method": {"name": "r²SCAN+rVV10", "program": "dft", "known_error": "In our tests on 74 crystals, 83 quadrupole couplings of various elements lay typically 10% from the measured ones, and within 25% four times in five, though small ones can be far off."}, "notes": ["The gradients are for atoms at rest. Vzz is the tensor's principal value of largest size. A coupling is the size of eQVzz/h, for the isotope's tabulated quadrupole moment Q (Stone, IAEA, INDC(NDS)-0833, 2021). A site's number counts its element's sites in the structure's order.", "Our tests had no ²H, and no ¹⁴N in a molecule. Where water or a CH₃, NH₃ or NH₄ group turns, a measured coupling is an average, and can be far smaller.", "The remaining notes are on the crystal's structure and ground state.", "The gap in r²SCAN+rVV10 is typically 20 to 30% too narrow, by our tests."], "caution": "Some of these results are doubtful; see the notes after them.", "values": {"sites": {"Zn": {"Vzz_1e21_V_per_m2": 2.08, "asymmetry": 0.73, "isotope": "67Zn", "quadrupole_coupling_size_MHz": 6.13, "highest_NQR_line_MHz": 1.7}, "C1": {"Vzz_1e21_V_per_m2": -1.7, "asymmetry": 0.21}, "C2": {"Vzz_1e21_V_per_m2": -2.27, "asymmetry": 0.48}, "C3": {"Vzz_1e21_V_per_m2": -1.75, "asymmetry": 0.31}, "C4": {"Vzz_1e21_V_per_m2": 3.55, "asymmetry": 0.33}, "C5": {"Vzz_1e21_V_per_m2": -1.16, "asymmetry": 0.83}, "C6": {"Vzz_1e21_V_per_m2": 3.77, "asymmetry": 0.24}, "P": {"Vzz_1e21_V_per_m2": 2.82, "asymmetry": 0.35}, "O1": {"Vzz_1e21_V_per_m2": 8.61, "asymmetry": 0.56, "isotope": "17O", "quadrupole_coupling_size_MHz": 5.33, "highest_NQR_line_MHz": 1.52}, "O2": {"Vzz_1e21_V_per_m2": 8.82, "asymmetry": 0.58, "isotope": "17O", "quadrupole_coupling_size_MHz": 5.46, "highest_NQR_line_MHz": 1.55}, "O3": {"Vzz_1e21_V_per_m2": -13.2, "asymmetry": 0.46, "isotope": "17O", "quadrupole_coupling_size_MHz": 8.15, "highest_NQR_line_MHz": 2.35}, "O4": {"Vzz_1e21_V_per_m2": -11.1, "asymmetry": 0.74, "isotope": "17O", "quadrupole_coupling_size_MHz": 6.86, "highest_NQR_line_MHz": 1.89}, "O5": {"Vzz_1e21_V_per_m2": 9.48, "asymmetry": 0.33, "isotope": "17O", "quadrupole_coupling_size_MHz": 5.87, "highest_NQR_line_MHz": 1.72}, "O6": {"Vzz_1e21_V_per_m2": 10.6, "asymmetry": 0.9, "isotope": "17O", "quadrupole_coupling_size_MHz": 6.55, "highest_NQR_line_MHz": 1.76}, "N1": {"Vzz_1e21_V_per_m2": -3.51, "asymmetry": 0.66, "Vzz_axis": "at 89° to the line to its nearest atom, an H", "isotope": "14N", "quadrupole_coupling_size_MHz": 1.74, "highest_NQR_line_MHz": 1.59}, "N2": {"Vzz_1e21_V_per_m2": -4.36, "asymmetry": 0.76, "Vzz_axis": "at 51° to its shortest bond (to C)", "isotope": "14N", "quadrupole_coupling_size_MHz": 2.16, "highest_NQR_line_MHz": 2.03}, "N3": {"Vzz_1e21_V_per_m2": 2.31, "asymmetry": 0.24, "Vzz_axis": "towards a neighbouring C", "isotope": "14N", "quadrupole_coupling_size_MHz": 1.14, "highest_NQR_line_MHz": 0.926}, "H1": {"Vzz_1e21_V_per_m2": 2.46, "asymmetry": 0.03, "isotope": "2H", "quadrupole_coupling_size_MHz": 0.17, "highest_NQR_line_MHz": 0.129}, "H2": {"Vzz_1e21_V_per_m2": 2.53, "asymmetry": 0.06, "isotope": "2H", "quadrupole_coupling_size_MHz": 0.175, "highest_NQR_line_MHz": 0.134}, "H3": {"Vzz_1e21_V_per_m2": 2.82, "asymmetry": 0.02, "isotope": "2H", "quadrupole_coupling_size_MHz": 0.195, "highest_NQR_line_MHz": 0.147}, "H4": {"Vzz_1e21_V_per_m2": 3.09, "asymmetry": 0.12, "isotope": "2H", "quadrupole_coupling_size_MHz": 0.214, "highest_NQR_line_MHz": 0.167}, "H5": {"Vzz_1e21_V_per_m2": 2.92, "asymmetry": 0.09, "isotope": "2H", "quadrupole_coupling_size_MHz": 0.202, "highest_NQR_line_MHz": 0.156}, "H6": {"Vzz_1e21_V_per_m2": 2.96, "asymmetry": 0.1, "isotope": "2H", "quadrupole_coupling_size_MHz": 0.204, "highest_NQR_line_MHz": 0.158}, "H7": {"Vzz_1e21_V_per_m2": 2.7, "asymmetry": 0.03, "isotope": "2H", "quadrupole_coupling_size_MHz": 0.187, "highest_NQR_line_MHz": 0.142}, "H8": {"Vzz_1e21_V_per_m2": 2.62, "asymmetry": 0.06, "isotope": "2H", "quadrupole_coupling_size_MHz": 0.181, "highest_NQR_line_MHz": 0.138}, "H9": {"Vzz_1e21_V_per_m2": 1.79, "asymmetry": 0.19, "isotope": "2H", "quadrupole_coupling_size_MHz": 0.123, "highest_NQR_line_MHz": 0.098}, "H10": {"Vzz_1e21_V_per_m2": 2.53, "asymmetry": 0.05, "isotope": "2H", "quadrupole_coupling_size_MHz": 0.175, "highest_NQR_line_MHz": 0.133}}}, "structure": {"cell": {"a": 5.157, "b": 9.451, "c": 10.668, "alpha": 86.48, "beta": 84.1, "gamma": 76.11}, "sites": [["Zn", "2i", 0.2008, 0.1877, 0.4551], ["C", "2i", 0.0746, 0.529, 0.6587], ["C", "2i", 0.1852, 0.5198, 0.1765], ["C", "2i", 0.3078, 0.3902, 0.2328], ["C", "2i", 0.4253, 0.8554, 0.8476], ["C", "2i", 0.4228, 0.7069, 0.7975], ["C", "2i", 0.49, 0.1615, 0.0181], ["P", "2i", 0.2845, 0.8625, 0.3942], ["O", "2i", 0.0672, 0.7766, 0.4042], ["O", "2i", 0.1609, 0.024, 0.3609], ["O", "2i", 0.25, 0.1683, 1.002], ["O", "2i", 0.3263, 0.8284, 0.0676], ["O", "2i", 0.4313, 0.8432, 0.5127], ["O", "2i", 0.499, 0.8021, 0.2814], ["N", "2i", 0.0554, 0.4328, 0.7542], ["N", "2i", 0.1409, 0.3609, 0.3361], ["N", "2i", 0.1484, 0.9491, 0.8473], ["H", "2i", 0.0119, 0.9027, 0.9042], ["H", "2i", 0.0801, 0.9625, 0.7579], ["H", "2i", 0.1413, 0.0498, 0.8813], ["H", "2i", 0.1884, 0.334, 0.7608], ["H", "2i", 0.2426, 0.5173, 0.5878], ["H", "2i", 0.2493, 0.5841, 0.0979], ["H", "2i", 0.3029, 0.6517, 0.8656], ["H", "2i", 0.3209, 0.7296, 0.711], ["H", "2i", 0.4231, 0.8127, 0.1944], ["H", "2i", 0.4421, 0.0911, 0.214]], "relaxed_in": "r²SCAN+rVV10", "starting_structure": "a measured one from the Crystallography Open Database"}, "ground_state": {"method": "r²SCAN+rVV10", "program": "dft", "energy_above_hull_meV_per_atom": 120, "magnetic_order": "none"}, "notes_on_the_results": {"notes": ["By Löwdin's projections, N1's p orbital along the axis of Vzz holds 1.45 electrons, and the two across it 1.25 each on average; N2's p orbital along the axis of Vzz holds 1.55 electrons, and the two across it 1.25 each on average; N3's p orbital along the axis of Vzz holds 1.26 electrons, and the two across it 1.41 each on average. These counts move charge from anions to cations, so they compare only between sites with like neighbours, and to about 0.03 electron. In our tests such counts followed large changes of a gradient, but not always those of about 10%.", "Where the asymmetry is near 1, Vzz's sign and axis say little."]}, "run_times": {"this_property": ["r²SCAN+rVV10 single point with electric field gradients (54 atoms, 84 k-points): 34 s on 16 vCPUs (AMD EPYC).", "r²SCAN+rVV10 single point (54 atoms, 84 k-points): 43 s on 16 vCPUs (AMD EPYC).", "Together these used 21 vCPU-minutes."]}}